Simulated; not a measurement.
{"formula": "Sr2Ag", "space_group": "C2/m", "property": "optical response and colour of a metal", "method": {"name": "r²SCAN", "program": "dft", "known_error": "In our tests on 21 metals, its reflectance near 633 nm missed the measured one by 4 percentage points in the median, but by 19 to 28 in copper, TiN and AuAl₂, and in an earlier test by 38 in VN."}, "notes": ["The spectrum is that of independent particles, without local fields or spin–orbit coupling. The free electrons' damping isn't calculated, but taken as 0.1 eV. The transitions between bands are smeared by 0.1 eV, and their lifetimes, which would smooth peaks and dips, are left out.", "A reflectance is a flat surface's at normal incidence, and the colour is that of its mirror reflection in daylight. They and ε are means over polarisations. The film is free-standing and has that mean ε, and the sunlight is AM1.5G. The sphere is far smaller than the wavelength, and a value for a range is a mean over photon energy.", "r²SCAN puts the filled d bands of Ag too high, so any transitions from them begin too low, in a true metal by some tenths of an eV.", "The lowest plasmon is taken as the first energy at which ε₁ rises through zero with an ε₂ under 2, or under 5 if that zero is sharp. The strongest peak of energy loss can lie far higher."], "caution": "The crystal's structure or ground state is in some doubt; see the notes after the results.", "values": {"unscreened_plasma_energy_of_free_electrons_eV": 3.27, "least_unscreened_plasma_energy_over_polarisations_eV": 2.87, "polarisation_of_plasmon_and_onset": "in the direction in which the crystal conducts best", "lowest_plasmon_eV": 4.23, "interband_onset_eV": null, "width_of_clear_window_above_plasmon_eV": 0.0, "reflectance_percent": {"450 nm": 59, "550 nm": 63, "633 nm": 66, "650 nm": 67}, "permittivity_at_633_nm": {"ε1": -7.3, "ε2": 6.3}, "interband_ε2": {"0.5 eV": 67, "0.75 eV": 44, "1 eV": 24, "1.25 eV": 16, "1.5 eV": 10, "2 eV": 6.0, "3 eV": 2.5, "5 eV": 2.1}, "plasmonic_quality_−ε1/ε2_at_633_nm": 1.2, "colour_CIELAB": {"L*": 84, "a*": 1, "b*": 4, "C*": 4}, "sunlight_absorbed_by_an_opaque_piece_percent": 31, "daylight_through_a_10_nm_film_percent": 55, "width_of_hyperbolic_range_eV": 0.0, "absorption_of_a_small_sphere_in_water_um2_per_um3": {"400 to 700 nm": 62, "700 to 1350 nm": 6.6}, "mean_interband_ε2_from_800_to_2500_nm": 30}, "structure": {"cell": {"a": 14.457, "b": 4.364, "c": 9.555, "beta": 127.37}, "sites": [["Sr", "4i", 0.0801, 0, 0.38], ["Sr", "4i", 0.3243, 0, 0.9147], ["Ag", "4i", 0.3879, 0, 0.326]], "relaxed_in": "r²SCAN", "starting_structure": "a calculated one from the Alexandria database"}, "ground_state": {"method": "r²SCAN", "program": "dft", "energy_above_hull_meV_per_atom": 7, "magnetic_order": "none"}, "notes_on_the_results": {"notes": ["The free electrons' plasma energy is 3.27 eV (3.8 at 27° from a, 3.0 at 10° from c and 2.9 along b). The plasmon is given for light polarised in the direction in which the crystal conducts best. With the transitions between bands, the lowest plasmon lies at 4.23 eV, where that polarisation's ε₁ rises through zero and ε₂, with the free electrons' part, is 1.6.", "Up to 8 eV, the mean ε₂ of the transitions between bands has a local peak of 2.5 at 5.4 eV. For light polarised in the direction in which the crystal conducts best, the ε₂ of the transitions between bands is already over 1 at 0.3 eV, the lowest energy that is looked at, so no onset is given. It is over 1 at the plasmon, so no clear window, in which it would stay under 1, opens there.", "At 633 nm, depending on the polarisation, the reflectance runs from 64 to 69%, a contrast of 4 points by the unrounded values.", "Between 0.5 and 5 eV, a small sphere of it in water absorbs with its most prominent peak at 3.08 eV, where its cross-section for each volume is 117 μm² per μm³ and ε is −2.5 + 2.1i for the polarisation that absorbs most. The sphere's plasmon needs ε₁ near −3.5 and a small ε₂.", "From 5.99 eV to 6.67 eV, ε₁ is negative for one polarisation and positive for another, and that is the widest of several such stretches. But to count as hyperbolic it has to be larger in size than ε₂ in both, and no such range is 0.05 eV wide. Within that stretch it comes nearest at 6.16 eV, where ε is −0.54 + 2.5i along b and 0.40 + 1.9i nearly perpendicular to the ab plane.", "The remaining notes are on the crystal's structure and ground state.", "Learned potentials relaxed some other structures of this formula and put them higher, and DFT didn't calculate them, so one may still be lower."]}, "run_times": {"this_property": ["r²SCAN single point with independent-particle optics (6 atoms, 240 k-points, 83 empty bands): 31 min on 4 vCPUs (AMD EPYC)."]}}